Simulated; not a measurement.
{"material": "amorphous Ge₁₁Te₈₉", "nominal_atomic_percent": {"Ge": 11.0, "Te": 89.0}, "how_its_cells_were_made": "A learned potential (a NEP) cooled 6 melts of about 100 atoms (starting temperature 1200 K) at 0.7 K/ps, under 0.3 GPa, and another, PET-MAD, annealed them. VASP, in r²SCAN+rVV10 without spin, then relaxed each glass's atoms and volume at 0 K. The melts were cooled under a load, which was chosen to bring six trial glasses near their measured densities. So fast a quench leaves more disorder than a real glass has, and the composition may really crystallise or unmix.", "cell": "Number 3 of 6. One cell's values scatter about the glass's.", "atoms_in_the_cell": {"Ge": 11, "Te": 89}, "structure": {"method": "A learned potential's quench, last relaxed in r²SCAN+rVV10 by our DFT code.", "cubic_cell_side_angstrom": 15.293, "positions_angstrom": {"Ge": [[9.07, 14.51, 11.06], [6.25, 9.69, 6.51], [2.07, 3.23, 13.43], [4.02, 6.52, 13.38], [11.33, 6.48, 10.88], [12.24, 4.75, 14.56], [2.13, 14.85, 11.34], [11.63, 1.61, 10.44], [5.55, 13.93, 11.15], [11.49, 9.58, 12.98], [9.6, 11.38, 0.75]], "Te": [[0.39, 7.91, 7.79], [2.62, 12.55, 0.07], [10.12, 11.69, 5.54], [3.55, 9.9, 0.14], [5.28, 11.72, 3.35], [1.41, 6.72, 13.59], [2.84, 3.79, 1.04], [0.67, 12.34, 8.63], [7.72, 4.99, 10.48], [12.18, 1.27, 0.8], [13.36, 5.78, 12.35], [14.4, 2.96, 14.81], [12.11, 9.51, 3.33], [0.19, 10.14, 4.87], [14.84, 11.59, 2.61], [10.29, 14.5, 5.98], [7.58, 12.36, 10.96], [6.41, 9.8, 13.46], [13.03, 2.62, 4.19], [14.77, 13.45, 14.87], [5.25, 15.08, 8.79], [9.8, 15.21, 1.95], [7.44, 7.44, 14.86], [7.81, 8.18, 7.98], [4.53, 4.08, 12.62], [13.26, 5.95, 5.65], [6.87, 9.53, 3.95], [5.4, 2.26, 0.72], [3.82, 5.64, 9.43], [13.37, 1.81, 8.32], [3.6, 9.72, 6.76], [4.28, 0.33, 2.36], [9.25, 5.9, 4.24], [14.79, 11.04, 13.49], [5.43, 6.15, 4.97], [0.15, 14.59, 5.66], [12.33, 14.78, 13.98], [13.25, 9.26, 14.93], [10.43, 3.58, 13.07], [1.17, 6.45, 10.76], [6.55, 5.53, 7.83], [10.92, 2.4, 6.07], [4.86, 6.93, 0.54], [6.71, 12.1, 7.38], [10.21, 11.76, 13.52], [9.63, 7.9, 12.26], [3.35, 12.55, 11.34], [14.99, 14.14, 10.75], [1.25, 5.12, 4.66], [11.56, 14.11, 10.48], [13.04, 13.1, 5.71], [9.34, 10.95, 8.13], [10.83, 7.14, 6.14], [1.18, 2.78, 6.03], [11.03, 5.52, 1.81], [5.69, 0.17, 13.3], [13.41, 11.61, 8.09], [3.96, 2.33, 6.39], [4.11, 12.47, 5.9], [7.53, 0.17, 5.58], [8.24, 4.94, 1.22], [0.1, 4.51, 2.05], [13.26, 9.9, 11.03], [1.73, 1.47, 2.12], [10.42, 4.65, 9.24], [13.39, 4.57, 8.46], [8.49, 2.67, 14.83], [2.95, 1.4, 9.66], [10.01, 8.91, 1.53], [1.92, 13.13, 2.71], [13.92, 0.14, 3.4], [0.78, 3.1, 11.0], [7.28, 13.94, 3.06], [13.58, 7.18, 2.77], [12.2, 8.18, 9.11], [5.14, 8.13, 11.64], [11.12, 12.83, 2.3], [5.0, 3.53, 4.17], [1.4, 8.38, 1.2], [2.95, 6.76, 6.96], [2.59, 0.56, 13.7], [1.44, 9.15, 9.99], [8.88, 1.01, 9.16], [8.59, 15.1, 13.53], [14.07, 1.39, 12.28], [6.55, 2.37, 9.74], [8.46, 2.88, 4.84], [2.36, 8.68, 3.83], [7.12, 12.1, 0.63]]}}, "density": {"method": "The volume that VASP's r²SCAN+rVV10 gave after the learned potential's quench.", "known_error": "It was about 4% under the measured density in 32 chalcogenide glasses and films.", "g_per_cm3": 5.64}, "thermal_conductivity": {"method": "Calculated by the harmonic theory of Allen and Feldman, in r²SCAN+rVV10 without spin, by our plane-wave PAW DFT code. That relaxed the cell's atoms again at its volume, to 0.003 eV/Å, and found its force constants by perturbation theory, at 300 eV and Γ. They were interpolated to 4×4×4 wavevectors. The long-ranged forces of the Born charges are left out in this cell, where the filled and empty levels at that k-point, which may be a defect's, lie within 0.5 eV, and the levels there are smeared by 0.05 eV. A mode's diffusivity sums its couplings to the others by the heat flux, and we gave that sum's delta function a Gaussian's standard deviation of 0.26 meV, which is four spacings of the lower half of the modes. The modes have Bose–Einstein statistics, and the structure is frozen at every temperature. Anharmonicity, the long free paths of sound waves, any electrons' heat and a film's interfaces are left out.", "known_error": "It usually reads low, and it failed its check on changes. For about 35 chalcogenide glasses and films at room temperature, it gave a median of about 0.75 of the measured value, and 0.6 to 1.15 for eight in ten. Most bulk selenides read about 0.7, as did Ge₂Sb₂Te₅, the best-measured film, while one laboratory's films and two Te-rich glasses mostly read high. It followed the changes among bulk Ge–Ga–Se glasses, but among like tellurides it did worse than assuming none. Other temperatures are unchecked, and many such glasses soften or crystallise below 600 K.", "cautions": ["Some of these results are doubtful; see the notes after them."], "at_300_k_w_per_m_k": 0.137, "along_x_y_and_z_at_300_k_w_per_m_k": [0.15, 0.132, 0.131], "by_temperature_w_per_m_k": {"100 K": 0.131, "150 K": 0.135, "200 K": 0.136, "250 K": 0.137, "300 K": 0.137, "400 K": 0.138, "500 K": 0.138, "600 K": 0.138}, "notes_on_the_results": {"cautions": ["In this cell, some interpolated modes away from Γ are imaginary, and are left out."]}}, "run_times": ["r²SCAN+rVV10 relaxation, perturbation theory and Allen–Feldman sums in our DFT code (100 atoms): 3,715 s on 16 vCPUs (AMD EPYC)."]}